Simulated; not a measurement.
{"formula": "AgScP2O7", "space_group": "P2_1/c", "property": "lattice thermal conductivity", "of": {"temperature_K": 600}, "method": {"name": "the phonons' Boltzmann equation with three-phonon, four-phonon and isotope scattering, and wave-like tunnelling between branches, on forces from r²SCAN", "program": "The DFT code, phono3py 4.13 and FourPhonon 1.3, with our own scripts for the force constants", "known_error": "In our tests near 300 K, some in PBEsol, crystals that were too anharmonic for this method or had imaginary modes came out at 0.3 to 4 times the measured value."}, "notes": ["The crystal is taken as perfectly ordered, and any mixing of its elements on one kind of site, as in a solid solution, would usually lower the conductivity, and greatly if their masses differ widely.", "Wavevectors q are in the reciprocal axes of the conventional cell.", "The remaining notes are on the crystal's structure and ground state.", "r²SCAN puts Cu's and Ag's filled d levels too high, so such a compound's gap is typically 0.8 to 1.5 eV too narrow, and can close."], "caution": "Some of these results are doubtful; see the notes after them.", "structure": {"cell": {"a": 7.446, "b": 8.224, "c": 9.851, "beta": 111.59}, "sites": [["Ag", "4e", 0.2043, 0.0249, 0.1886], ["Sc", "4e", 0.2405, 0.0081, 0.7462], ["P", "4e", 0.1772, 0.7108, 0.9515], ["P", "4e", 0.4231, 0.2462, 0.0409], ["O", "4e", 0.0421, 0.5881, 0.8491], ["O", "4e", 0.1372, 0.6148, 0.3945], ["O", "4e", 0.1918, 0.6994, 0.1085], ["O", "4e", 0.3161, 0.1354, 0.6001], ["O", "4e", 0.3164, 0.2113, 0.8805], ["O", "4e", 0.3815, 0.6592, 0.9428], ["O", "4e", 0.482, 0.0923, 0.1344]], "relaxed_in": "r²SCAN", "starting_structure": "a guess, made by putting other elements into another crystal's structure, and relaxing or resizing it with learned potentials"}, "values": {"conductivity_W_per_m_K": null}, "ground_state": {"method": "r²SCAN", "program": "dft", "energy_above_hull_meV_per_atom": 0, "magnetic_order": "none"}, "notes_on_the_results": {"notes": ["The conductivity isn't settled, since at 600 K the calculated widths of its phonons are on average 10.8% of their frequencies, and we trust this perturbation theory only up to 8%. Without four-phonon scattering, whose calculated rates are unsure once they are so high, the mean width would be 5.7%. The fitted force constants give no imaginary phonon.", "The solution itself came to 0.99 W/(m K), as a mean over directions. That and the figures below may be far off, and count as no values. In our tests, crystals that were too anharmonic mostly came out at 0.4 to 0.9 times their measured conductivities, but CuI at 4 times. The force constants were fitted to the forces in 70 randomly displaced supercells, with Born charges found by perturbation theory with r²SCAN.", "By direction, the solution came to 0.96 W/(m K) along a, 0.91 along b and 1.11 along c.", "The heat capacity is 2.82 MJ/(m³ K). In displacements as large as classical thermal motion's, the cubic forces are 20% of the harmonic ones. The strongest bonds set that figure, which says little of a loosely held atom. Over all the modes, most of which carry little heat, the phonons' widths are on average 10.8% of their frequencies, and would be 5.7% without four-phonon scattering. Four-phonon collisions make 32% of the scattering of those that carry the heat.", "Half of the heat is carried by phonons below 191 cm⁻¹, and nine tenths below 719, in a spectrum that reaches 1246 and whose widest gap runs from 742 to 931. Half is carried by free paths of over 0.44 nm, in modes that hold 8.1% of the heat capacity. Half is carried by phonons that are faster than 1.4 km/s, and half by those that live longer than 0.31 ps. These medians follow whichever modes still carry the heat, so more scattering can raise them.", "By frequency, in steps of 200 cm⁻¹ from zero, the shares of the heat are 51, 28, 9, 2, 2 and 4%, with 3% above 1200. By branch, counted from the lowest at each wavevector, the first 6 carry 6, 2, 0, 0, 5 and 3%, and the other 126 together 84%.", "These are the 8 modes with the largest shares of the heat on this mesh of 125 wavevectors, each with its number of equivalent wavevectors, its frequency, speed and lifetime, and their joint share: branch 1 at q = (0, 0, 1/5), ×2, 19 cm⁻¹, 2.6 km/s, 9.1 ps, 4.9%; branch 5 at q = (0, 0, 2/5), ×2, 38 cm⁻¹, 2.3 km/s, 4.2 ps, 1.4%; branch 9 at q = (1/5, 0, −1/5), ×2, 59 cm⁻¹, 4.6 km/s, 0.61 ps, 1.4%; branch 2 at q = (0, 1/5, 0), ×2, 26 cm⁻¹, 2.4 km/s, 2.2 ps, 1.2%; branch 5 at q = (1/5, 0, 1/5), ×2, 46 cm⁻¹, 2.7 km/s, 1.4 ps, 0.8%; branch 6 at q = (1/5, 1/5, −1/5), ×4, 45 cm⁻¹, 2.1 km/s, 0.80 ps, 0.6%; branch 5 at q = (0, 2/5, 0), ×2, 49 cm⁻¹, 2.1 km/s, 1.5 ps, 0.5%; branch 49 at q = (0, 2/5, 2/5), ×4, 272 cm⁻¹, 3.2 km/s, 0.36 ps, 0.4%. The modes nearest Γ also stand for the longer waves that the mesh misses, so their shares, and those of the lowest frequencies, depend on the mesh. The four-phonon rates are sampled at random, so the lifetime and share of a mode that is scattered mostly that way can be far off.", "It would be 15% higher without four-phonon scattering, the same with one isotope of each element, and the same by relaxation times, which treat every collision as resisting the flow. Tunnelling between modes gives 78% of it, or 0.77 W/(m K), which is left out of the shares of the heat above. In grains of 100 nm, whose walls scatter every phonon, it is 0.98 W/(m K), or 99% as much. That includes 0.77 W/(m K) of tunnelling, which was calculated again with the walls' scattering added to the modes' widths. Of the heat in those grains, tunnelling aside, half is carried below 197 cm⁻¹ and nine tenths below 722, and the lowest three branches carry 7%. With tunnelling, the conductivity within such a grain is 0.95 W/(m K) along a, 0.91 along b and 1.10 along c. Tunnelling isn't calculated again for the mean values without four-phonon scattering and with one isotope of each element, but is held at 0.77 W/(m K).", "By the fitted force constants, the lowest optical mode at Γ is 29 cm⁻¹, with 81% of its kinetic energy on Ag; and the lowest mode of the waves that double the cell, at q = (1/2, 0, 0), is 26 cm⁻¹, with 98% of its kinetic energy on Ag. Under 40 cm⁻¹ the fit can be off by tens of cm⁻¹, and can hide a weak instability. A mode can be low because its atoms are heavy, so these shares needn't show which atom is held most loosely.", "At 600 K its phonons are strongly damped. Heat then also shifts their frequencies, which is left out, and can change the value by a third or more.", "A separate calculation of its harmonic spectrum, by frozen waves, found no imaginary mode at its own wavevectors."]}, "run_times": {"this_property": ["Drawing of randomly displaced supercells: 5 s on 4 vCPUs (AMD EPYC).", "r²SCAN single point, 74 runs: from 13 s (176 atoms, 2 k-points) to 2.2 min (220 atoms, 4 k-points) on 16 vCPUs, summing to 57 min.", "r²SCAN DFPT permittivity and Born charges with their ground state (44 atoms, 3×3×3 k-mesh, further k-points of its own for the field's response): 56 s on 16 vCPUs (AMD EPYC).", "phono3py and FourPhonon, phonon Boltzmann transport with three-phonon scattering and randomly sampled four-phonon processes, after a fit of force constants to given forces (44 atoms, 125 three-phonon q-points): 18 min on 16 vCPUs (AMD EPYC).", "Together these used 20 vCPU-hours."]}}